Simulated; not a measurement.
{"formula": "Ba4CoRe2O12", "space_group": "R-3m", "property": "relaxed structure and formation energy", "method": {"name": "r²SCAN+U (U = 2.3 eV on Co)", "program": "dft", "known_error": "On oxides and halides with a U in our tests, it missed measured formation enthalpies by 0.03 eV per atom and volumes by 1% on average. Its competing phases and elements may have used any of our builds. Put on one zero, their energies agreed within 0.13 meV per atom in nine of ten, but about one magnetic run in fifty ended in another state."}, "notes": ["A learned potential took the relaxation's first steps, and DFT finished it. No distortion of lower symmetry was looked for, except any that an order of spins or orbitals brings, so the crystal may be unstable against one.", "The values with spin–orbit coupling rest on a further run, with no atom moved and the spins started along c. All the others leave it out.", "The hull is built from a list of measured and predicted phases of these elements, in the same method. Most of those were relaxed by a learned potential and then loosely by DFT, which in a few left the potential's cell as it was.", "The energies of the metals with a U, and of O₂, F₂ and Cl₂, each have a shift that is fitted to measured formation enthalpies.", "A label such as Ba1 counts that element's sites, in the structure's order.", "The formation energy is relative to bcc Ba, Co's fitted energy, hcp Re and O₂'s fitted energy.", "Our list of phases has no other structure of this formula, so none was compared.", "In our tests on oxides, the gap in r²SCAN with a U missed measured ones by 0.5 eV on average, and was about as often too wide as too narrow.", "r²SCAN+U can choose the wrong magnetic order, or give one to a crystal that really has none."], "caution": "Some of these results are doubtful; see the notes after them.", "values": {"formation_energy_eV_per_atom": -2.57, "energy_above_hull_meV_per_atom": 0, "band_gap_eV": 1.8, "gap_is_direct": false, "least_direct_gap_eV": 1.86, "density_g_per_cm3": 7.43, "volume_Å3_per_atom": 13.8, "magnetic_order": "ferromagnetic", "kind_of_order_is_decided_in_this_method": false, "net_moment_μB_per_formula_unit": 3.0, "formation_energy_with_spin_orbit_eV_per_atom": -2.563, "band_gap_with_spin_orbit_eV": 1.78, "dimensions_of_bonding": 3, "is_polar": false, "nearest_neighbours_Å": {"Re–O": 1.83, "Co–O": 2.13, "Ba–O": 2.82}, "neighbours": {"Ba1": "12 O (9 at 2.87 and 3 at 2.99 Å) [BaO₁₂ anticuboctahedron]", "Ba2": "12 O (3 at 2.82, 3 at 2.83 and 6 at 2.86 Å) [BaO₁₂ cuboctahedron]", "Co": "6 O at 2.13 Å [CoO₆ octahedron]", "Re": "6 O (3 at 1.83 and 3 at 1.94 Å) [ReO₆ octahedron, angles 87 to 94°]", "O1": "1 Re at 1.83 Å and 4 Ba (1 at 2.82 and 3 at 2.87 Å)", "O2": "1 Re at 1.94 Å, 1 Co at 2.13 Å (Re–O–Co 178°) and 4 Ba (1 at 2.83, 2 at 2.86 and 1 at 2.99 Å)"}, "shortest_distances_of_other_pairs_Å": {"Ba–Co": 3.5, "Ba–Re": 3.52, "Ba–Ba": 3.85}, "lowest_mixture_of_other_formulas": [{"formula": "Ba5Re3O16", "space_group": "P6_3cm", "share_of_atoms": 0.396, "formation_energy_eV_per_atom": -2.572, "structure_is_from": "the Materials Project"}, {"formula": "Ba2CoReO6", "space_group": "Fm-3m", "share_of_atoms": 0.31, "formation_energy_eV_per_atom": -2.43, "structure_is_from": "the Materials Project"}, {"formula": "Ba16Re6O37", "space_group": "C2/m", "share_of_atoms": 0.244, "formation_energy_eV_per_atom": -2.728, "structure_is_from": "the Materials Project"}, {"formula": "Co3O4", "space_group": "Fd-3m", "share_of_atoms": 0.051, "formation_energy_eV_per_atom": -1.309, "structure_is_from": "the Materials Project"}], "energy_above_that_mixture_meV_per_atom": -68}, "measured": ["Measured: saturation moment per atom 0.08421 μB (powder, 1.8 K, SQUID saturation magnetization)."], "structure": {"cell": {"a": 5.715, "c": 27.807}, "sites": [["Ba", "6c", 0, 0, 0.131], ["Ba", "6c", 0, 0, 0.2919], ["Co", "3a", 0, 0, 0], ["Re", "6c", 0, 0, 0.4192], ["O", "18h", 0.1562, 0.8438, 0.4541], ["O", "18h", 0.1567, 0.8433, 0.6229]], "relaxed_in": "r²SCAN+U (U = 2.3 eV on Co)", "before_relaxation": {"source": "a calculated one from the Materials Project", "space_group": "R-3m", "cell": {"a": 5.735, "c": 27.916}, "sites": [["Ba", "6c", 0, 0, 0.1308], ["Ba", "6c", 0, 0, 0.2917], ["Co", "3a", 0, 0, 0], ["Re", "6c", 0, 0, 0.4187], ["O", "18h", 0.1566, 0.8434, 0.4539], ["O", "18h", 0.1581, 0.8419, 0.6235]]}}, "notes_on_the_results": {"notes": ["The lowest orders that were compared lie within 1 meV per magnetic atom of each other, so in this method the crystal would order only below about 10 K, if at all, unless other pairs of spins couple more strongly.", "Through its 12 O, Ba1 shares faces with 7 Ba, 1 Co and 3 Re, and corners with 9 Ba and 3 Re. Through its 12 O, Ba2 shares faces with 7 Ba, 3 Co and 4 Re, and corners with 9 Ba. Through its 6 O, Co shares faces with 8 Ba, and corners with 6 Re. Through its 6 O, Re shares faces with 7 Ba, and corners with 3 Ba and 3 Co.", "The relaxed crystal is itself among the listed phases, one from the Materials Project, and the Materials Project or the COD lists a sample in its space group.", "The magnetic order is undecided, since the lowest states are too close to rank with confidence.", "The gap depends on the order: in r²SCAN+U and on the same k-points, another state, with opposed spins and no net moment, has a gap that is 0.11 eV wider.", "Occupations of the d shells' natural orbitals, out of 1 for each spin, with U = 2.3 eV on Co: Co, majority 1.00, 0.99 × 4 and minority 0.98 × 2, 0.11 × 2, 0.05.", "The electrons with a U may settle in several states, and this is the lowest that a search found in this cell.", "The band gap is indirect, from the zone-boundary point k = (0.5, 0, 0.5) to Γ. Both edges of the gap belong to the minority spin. The least direct gap within one spin lies at a point near k = (0, 0.5, 0.25). Here k is in the reciprocal axes of the conventional cell."]}, "run_times": {"relaxation_and_ground_state": ["r²SCAN+U single point, 8 runs: from 8 s (19 atoms, 32 k-points, light settings) to 22 s (38 atoms, 16 k-points, spin-polarised, light settings) on 4 vCPUs (AMD EPYC), summing to 1.8 min.", "r²SCAN+U single point, 5 runs (spin-polarised): from 14 s (38 atoms, 16 k-points, light settings) to 47 s (38 atoms, 100 k-points) on 16 vCPUs (AMD EPYC), summing to 1.9 min.", "r²SCAN+U search for the lowest filling of the orbitals, 2 runs (19 atoms, 16 k-points, spin-polarised, light settings): 9 to 45 s each on 4 vCPUs (AMD EPYC).", "r²SCAN+U relaxation (19 atoms, 32 k-points, spin-polarised, 6 steps): 13 s on 16 vCPUs (AMD EPYC).", "r²SCAN+U single point with band energies, 3 runs (19 atoms, 200 k-points, spin-polarised): from 17 s (bands at 11 k-points) to 26 s (bands at 39 k-points) on 16 vCPUs (AMD EPYC), summing to 66 s.", "r²SCAN+U single point with band energies (19 atoms, 36 k-points, bands at 15 k-points, spin-polarised): 21 s on 4 vCPUs (AMD EPYC).", "r²SCAN+U+SOC single point with band energies (19 atoms, 36 k-points, bands at 15 k-points): 67 s on 16 vCPUs (AMD EPYC).", "Together these used 81 vCPU-minutes."]}}